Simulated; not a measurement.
{"formula": "KNa4F5", "space_group": "C2/m", "property": "relaxed structure and formation energy", "method": {"name": "r²SCAN", "program": "dft", "known_error": "On oxides and halides in our tests, it missed measured formation enthalpies by 0.07 eV per atom and volumes by 1% on average. Its competing phases and elements may have used any of our builds. Put on one zero, their energies agreed within 0.13 meV per atom in nine of ten, but about one magnetic run in fifty ended in another state."}, "notes": ["A learned potential took the relaxation's first steps, and DFT finished it. No distortion of lower symmetry was looked for, except any that an order of spins or orbitals brings, so the crystal may be unstable against one.", "The hull is built from a list of measured and predicted phases of these elements, in the same method. Most of those were relaxed by a learned potential and then loosely by DFT, which in a few left the potential's cell as it was.", "A label such as Na1 counts that element's sites, in the structure's order.", "The formation energy is relative to bcc K, bcc Na and F₂ molecules.", "Our list of phases has no other structure of this formula, so none was compared.", "The gap of a halide in r²SCAN is typically 25 to 35% too narrow, by our tests."], "values": {"formation_energy_eV_per_atom": -2.913, "energy_above_hull_meV_per_atom": 34, "cohesive_energy_eV_per_atom": 3.87, "band_gap_eV": 7.06, "gap_is_direct": true, "least_direct_gap_eV": 7.06, "density_g_per_cm3": 2.79, "volume_Å3_per_atom": 13.48, "magnetic_order": "none", "dimensions_of_bonding": 3, "is_polar": false, "nearest_neighbours_Å": {"Na–F": 2.25, "K–F": 2.51}, "neighbours": {"K": "6 F (2 at 2.51 and 4 at 2.54 Å) [KF₆ octahedron, angles 82 to 98°]", "Na1": "6 F at 2.25 to 2.52 Å [NaF₆ octahedron, uneven bonds, angles 84 to 96°]", "Na2": "6 F (1 at 2.26, 2 at 2.33 and 3 at 2.38 Å) [NaF₆ octahedron, angles 86 to 95°]", "F1": "6 Na at 2.33 Å", "F2": "5 Na (1 at 2.26, 2 at 2.36 and 2 at 2.38 Å) and 1 K at 2.51 Å", "F3": "4 Na (2 at 2.25, 1 at 2.38 and 1 at 2.52 Å) and 2 K at 2.54 Å"}, "shortest_distances_of_other_pairs_Å": {"Na–Na": 3.26, "K–K": 3.34, "K–Na": 3.37}, "lowest_mixture_of_other_formulas": [{"formula": "NaF", "space_group": "Fm-3m", "share_of_atoms": 0.8, "formation_energy_eV_per_atom": -2.951, "structure_is_from": "the Materials Project"}, {"formula": "KF", "space_group": "Fm-3m", "share_of_atoms": 0.2, "formation_energy_eV_per_atom": -2.929, "structure_is_from": "the Materials Project"}], "energy_above_that_mixture_meV_per_atom": 34}, "structure": {"cell": {"a": 11.136, "b": 3.339, "c": 8.311, "beta": 119.29}, "sites": [["K", "2a", 0, 0, 0], ["Na", "4i", 0.1983, 0, 0.7886], ["Na", "4i", 0.4014, 0, 0.5941], ["F", "2c", 0, 0, 0.5], ["F", "4i", 0.2071, 0, 0.3173], ["F", "4i", 0.3894, 0, 0.1187]], "relaxed_in": "r²SCAN", "before_relaxation": {"source": "a calculated one from the Alexandria database", "space_group": "C2/m", "cell": {"a": 11.351, "b": 3.41, "c": 8.452, "beta": 119.14}, "sites": [["K", "2a", 0, 0, 0], ["Na", "4i", 0.1972, 0, 0.7884], ["Na", "4i", 0.4003, 0, 0.593], ["F", "2c", 0, 0, 0.5], ["F", "4i", 0.2068, 0, 0.316], ["F", "4i", 0.3903, 0, 0.1183]]}}, "notes_on_the_results": {"notes": ["Through its 6 F, Na1 shares edges with 9 Na, and corners with 4 Na (Na–F–Na 169 to 180°). Through its 6 F, Na2 shares edges with 10 Na, and corners with 5 Na (Na–F–Na 169 to 180°). That count leaves out K.", "The relaxed crystal is itself among the listed phases, one from Alexandria.", "No moments survive from a start with parallel spins.", "The band gap is direct, at Γ."]}, "run_times": {"relaxation_and_ground_state": ["The learned potential PET-MAD, first guess at the structure, which DFT may not use (10 atoms): 11 s on 4 vCPUs (AMD EPYC).", "r²SCAN single point, 2 runs (10 atoms): 7 s (81 k-points, spin-polarised) and 9 s (288 k-points) on 4 vCPUs (Intel Xeon).", "r²SCAN relaxation (10 atoms, 81 k-points, 5 steps): 9 s on 4 vCPUs (Intel Xeon).", "r²SCAN single point with band energies, 2 runs (10 atoms, 81 k-points): 5 s (bands at 5 k-points) and 16 s (bands at 132 k-points) on 4 vCPUs (Intel Xeon).", "Together these used 3.8 vCPU-minutes."]}}